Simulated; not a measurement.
{"material": "amorphous ZrSiO₄", "defect": "interstitial N", "method": "These results are calculated by density functional theory, in the hybrid HSE06 unless a key names another functional. The film is modelled by 6 periodic cells, with no surface, which were chosen from 8 for a low energy, a wide gap and few dangling bonds. First the learned potential PET-MAD-S 1.6 quenched them from the melt at about 70 K/ps, with springs to keep hot anions from pairing. r²SCAN then aged each by keeping whichever of over 100 local disturbances lowered it, and r²SCAN+rVV10 relaxed it to zero stress. Plain r²SCAN then relaxed its atoms once more. Each site is a random hollow of a cell. The film only relaxes about the defect, and isn't melted or annealed with it, so an impurity that was there during growth may be bonded otherwise. The search can move the defect by a bond or more, and to another place at each charge. Our plane-wave PAW DFT code relaxed each charge at fixed volume and spin, first in r²SCAN (500 eV) from distorted starts and from the neighbouring charges' structures, and then in HSE06 (450 eV) from the best of those, at Γ. Spin–orbit coupling and zero-point motion are left out. Charged cells have Kumagai and Oba's correction, and vertical levels that of Gake et al., both in our own code, with the film's dielectric constants from perturbation theory in r²SCAN, at Γ in one to three of its cells.", "known_error": "In our tests, mostly on vacancies, H and main-group guests in oxides and nitrides, a site's thermodynamic level in HSE06 moved by 0.05 eV in VASP at the same structures (root mean square), by 0.2 in a cell four times as large, and by 0.2 with 60% more starts, which moved a mean of six sites by 0.1. Most hardly moved, and a few by 1 eV or more. Those starts moved HSE06's vertical levels by 0.4 eV, and formation energies in both HSE06 and r²SCAN by 0.2, apart from two sites in Si₃N₄. Where we compared them, HSE06's gaps of such cells lay from about 1.5 eV under measured ones (SiO₂ and AlN) to about 1 over (Nb₂O₅), so whether a level near an edge is in a real film's gap isn't settled.", "check_against_measurements": "In HSE06, eleven vertical levels in amorphous oxides were 0.9 eV from measured absorption, photoemission and detrapping energies (root mean square), which misses our bar of 0.6, though an absorption also has the attraction that these leave out. The error in a change was 1.2 eV, against 2.1 for predicting none. HSE06's thermodynamic levels in two silicate glasses failed against redox potentials in melts: under 80% of pairs were in order, and changes were worse than predicting none. A melt compensates each charge and these cells don't, and the errors follow the defect's charge, by about 1 eV for each unit.", "definitions": "A level is the Fermi level at which two relaxed charges are equal in energy, whatever barrier lies between them. A vertical level keeps the atoms of its first charge, and has no attraction between electron and hole. Each method's edges are its own highest filled and lowest empty levels of the same cell with nothing added. They can be tail states, and they and the film's own traps can lie on the miscoordinated atoms that a fast quench leaves. U is the level at which a charge gains an electron less that at which it loses one. It is given only at sites where every carrier is on or beside the defect, so its mean needn't be the difference of the mean levels. A carrier counts as spread if under about half of it lies in a sphere of 15 atoms' volume. So small a cell can't hold a shallow, hydrogen-like state. A state with no unpaired electron is spin-restricted. Each method has its own state of each charge, which is the lowest that it found, except that one with a spread carrier has to be 0.7 eV lower to count, and one with a carrier trapped elsewhere 0.5 eV. Charges that weren't tried can be lower, as the film itself can trap further carriers. A bond is any contact within 0.45 Å of the covalent radii's sum that no third atom bridges at over 80°. Formation energies have the Fermi level at the method's own valence edge, and exchange atoms with N₂ molecules. They leave out what the glass itself gained, where undoing the defect shows a gain. An atom's spin or share is that in its Voronoi cell.", "charges_tried": ["+1", "0", "−1", "−2", "−3"], "site": "6 of 6", "place_angstrom": [1.86, 3.88, 5.87], "the_host_cells_atoms_by_number_of_bonds_in_r2scan": {"O": {"2": 35, "3": 34, "4": 3}, "Si": {"4": 18}, "Zr": {"5": 2, "6": 10, "7": 6}}, "structure_before_relaxing_made_from_the_r2scan_host": {"lattice_angstrom": [[11.493, 0.127, -0.229], [0.129, 11.53, 0.532], [-0.223, 0.533, 11.874]], "positions_angstrom": {"O1": [0.69, 11.19, 5.48], "O2": [3.76, 3.92, 1.26], "O3": [10.2, 10.14, 3.83], "O4": [6.95, 8.45, 7.84], "O5": [6.27, 6.02, 8.61], "O6": [3.19, 11.39, 8.85], "O7": [3.93, 5.15, 7.48], "O8": [8.71, 8.94, 1.39], "O9": [8.44, 11.08, 5.5], "O10": [2.68, 10.1, 6.4], "O11": [10.08, 3.16, 7.82], "O12": [5.23, 7.72, 4.8], "O13": [10.98, 7.57, 9.25], "O14": [10.46, 5.07, 10.06], "O15": [11.54, 8.64, 5.4], "O16": [4.95, 1.86, 7.53], "O17": [3.82, 9.1, 10.24], "O18": [7.54, 11.36, 7.92], "O19": [10.24, 3.72, 0.63], "O20": [3.02, 7.05, 5.9], "O21": [3.48, 1.28, 5.2], "O22": [6.88, 4.84, 4.14], "O23": [6.75, 7.47, 2.42], "O24": [1.28, 9.05, 11.17], "O25": [6.57, 9.98, 9.75], "O26": [8.97, 4.36, 5.8], "O27": [11.13, 8.78, 13.45], "O28": [5.29, 3.03, 3.14], "O29": [2.55, 6.64, 0.9], "O30": [4.29, 5.33, 4.16], "O31": [8.18, 4.93, 10.75], "O32": [4.55, 6.66, 10.72], "O33": [1.39, 9.73, 3.57], "O34": [9.21, 3.63, 3.26], "O35": [4.28, 10.37, 4.34], "O36": [6.21, 10.03, 1.52], "O37": [0.1, 1.9, 9.8], "O38": [2.37, 0.59, 2.05], "O39": [9.17, 9.41, 8.63], "O40": [11.55, 9.71, 7.76], "O41": [2.96, 7.49, 3.36], "O42": [4.43, 7.83, 7.79], "O43": [8.82, 8.46, 5.57], "O44": [0.95, 11.07, 9.72], "O45": [5.23, 10.45, 7.42], "O46": [7.61, 9.39, 3.67], "O47": [5.19, 3.4, 5.66], "O48": [7.07, 6.38, 6.16], "O49": [8.57, 1.82, 6.14], "O50": [11.35, 6.31, 6.96], "O51": [7.18, 7.32, 10.57], "O52": [2.22, 6.84, 8.62], "O53": [2.78, 11.99, 0.08], "O54": [0.15, 0.36, 0.32], "O55": [9.56, 6.41, 0.81], "O56": [5.38, 3.83, 9.91], "O57": [4.55, 0.02, 10.54], "O58": [10.07, 11.45, 10.59], "O59": [1.4, 2.62, 0.62], "O60": [7.43, 3.57, 7.74], "O61": [6.29, 3.94, 0.83], "O62": [5.07, 1.53, 1.05], "O63": [3.18, 9.65, 1.08], "O64": [9.4, 2.46, 10.74], "O65": [1.08, 3.78, 8.33], "O66": [8.83, 6.71, 8.18], "O67": [0.55, 1.43, 7.18], "O68": [9.76, 8.74, 11.14], "O69": [8.99, 6.11, 3.79], "O70": [1.56, 5.66, 10.85], "O71": [0.67, 4.98, 2.42], "O72": [6.17, 1.0, 5.34], "Si73": [4.84, 1.78, 5.86], "Si74": [0.12, 2.5, 8.3], "Si75": [5.39, 4.18, 4.24], "Si76": [7.24, 8.97, 2.07], "Si77": [8.52, 4.61, 4.3], "Si78": [9.54, 4.05, 10.99], "Si79": [10.55, 1.3, 10.58], "Si80": [7.65, 9.83, 8.53], "Si81": [5.1, 3.08, 1.51], "Si82": [3.36, 6.64, 7.47], "Si83": [7.32, 6.81, 7.65], "Si84": [8.76, 3.23, 6.93], "Si85": [0.22, 9.81, 4.7], "Si86": [9.93, 8.02, 0.87], "Si87": [7.61, 0.58, 5.95], "Si88": [3.86, 6.85, 4.49], "Si89": [8.87, 9.81, 4.64], "Si90": [1.6, 1.04, 0.66], "Zr91": [2.65, 11.39, 4.5], "Zr92": [10.99, 9.79, 9.79], "Zr93": [1.9, 8.35, 1.93], "Zr94": [1.38, 11.11, 7.67], "Zr95": [9.2, 6.89, 10.25], "Zr96": [5.49, 4.02, 8.0], "Zr97": [1.93, 4.5, 0.93], "Zr98": [0.52, 5.55, 8.96], "Zr99": [2.58, 10.75, 10.82], "Zr100": [4.62, 11.22, 1.19], "Zr101": [10.51, 8.03, 7.04], "Zr102": [10.24, 4.96, 2.11], "Zr103": [5.49, 8.12, 9.6], "Zr104": [6.39, 4.79, -0.94], "Zr105": [2.58, 7.43, 10.82], "Zr106": [4.42, 9.31, 6.1], "Zr107": [7.33, 7.28, 4.37], "Zr108": [5.13, 11.56, 9.09], "N109": [1.86, 3.88, 5.87]}}, "gap_in_hse06_ev": 5.68, "gap_in_r2scan_ev": 4.44, "levels": [{"charges": "+1/0", "above_valence_edge_in_hse06_ev": 2.02, "below_conduction_edge_in_hse06_ev": 3.66, "above_valence_edge_in_r2scan_ev": 1.26}, {"charges": "0/−1", "above_valence_edge_in_hse06_ev": 3.25, "below_conduction_edge_in_hse06_ev": 2.42, "above_valence_edge_in_r2scan_ev": 2.37}, {"charges": "−1/−2", "above_valence_edge_in_hse06_ev": 4.49, "below_conduction_edge_in_hse06_ev": 1.19, "above_valence_edge_in_r2scan_ev": 3.42}, {"charges": "−2/−3", "above_valence_edge_in_hse06_ev": 3.29, "below_conduction_edge_in_hse06_ev": 2.38, "above_valence_edge_in_r2scan_ev": 2.61}, {"charges": "−1/−3", "above_valence_edge_in_hse06_ev": 3.89, "below_conduction_edge_in_hse06_ev": 1.79, "above_valence_edge_in_r2scan_ev": 3.01}], "vertical_levels": [{"from_charge": "+1", "to_charge": "0", "above_valence_edge_in_hse06_ev": 3.61, "below_conduction_edge_in_hse06_ev": 2.06}, {"from_charge": "0", "to_charge": "+1", "above_valence_edge_in_hse06_ev": 0.68, "below_conduction_edge_in_hse06_ev": 5.0}, {"from_charge": "0", "to_charge": "−1", "above_valence_edge_in_hse06_ev": 5.05, "below_conduction_edge_in_hse06_ev": 0.63}, {"from_charge": "−1", "to_charge": "0", "above_valence_edge_in_hse06_ev": 0.58, "below_conduction_edge_in_hse06_ev": 5.1}, {"from_charge": "−2", "to_charge": "−1", "above_valence_edge_in_hse06_ev": 1.26, "below_conduction_edge_in_hse06_ev": 4.42}, {"from_charge": "−2", "to_charge": "−3", "above_valence_edge_in_hse06_ev": 5.66, "below_conduction_edge_in_hse06_ev": 0.01}, {"from_charge": "−3", "to_charge": "−2", "above_valence_edge_in_hse06_ev": 2.04, "below_conduction_edge_in_hse06_ev": 3.64}], "u_by_charge_in_hse06_ev": {"0": 1.24, "−1": 1.24, "−2": -1.2}, "states_in_hse06": [{"charge": "+1", "unpaired_electrons": 0, "carriers": "on or beside the defect", "lowest_of_the_charges_tried_at_fermi_levels": "below 2.02 eV", "formation_energy_in_hse06_ev": 1.37, "formation_energy_in_r2scan_ev": 1.98, "correction_included_in_hse06_ev": 0.24, "bonds_of_the_added_N": "O at 1.20, Zr at 2.27, Zr at 2.32 Å", "new_bonds_between_anions": ["O71–N109 at 1.20 Å"], "other_minima": [{"uncorrected_energy_over_this_in_hse06_ev": 0.28, "unpaired_electrons": 0}], "unpaired_electrons_tried_in_either_method": [0, 2], "starts": {"HSE06": 2, "r²SCAN": 25}, "largest_force_ev_per_angstrom": 0.019, "relaxed_positions_of_atoms_that_moved_over_0.15_angstrom": {"O2": [3.64, 3.86, 1.01], "O9": [8.55, 11.24, 5.34], "O14": [10.43, 5.18, 9.88], "O18": [7.68, 11.19, 7.81], "O19": [10.88, 4.36, 0.5], "O22": [6.92, 4.75, 4.02], "O26": [9.08, 4.21, 5.57], "O27": [11.0, 8.31, 13.69], "O28": [5.12, 3.09, 3.03], "O29": [2.29, 6.5, 0.91], "O31": [8.33, 5.06, 10.99], "O34": [9.34, 3.95, 2.94], "O38": [2.47, 0.43, 2.06], "O39": [9.02, 9.23, 8.97], "O40": [11.29, 9.88, 7.76], "O55": [9.22, 6.49, 0.94], "O56": [5.55, 3.83, 9.86], "O59": [1.35, 2.46, 0.82], "O60": [7.46, 3.73, 7.59], "O64": [9.65, 2.68, 11.09], "O68": [9.96, 8.67, 11.27], "O71": [0.56, 5.3, 3.9], "Si77": [8.55, 4.66, 4.14], "Si78": [9.78, 4.29, 11.11], "Si81": [5.0, 3.08, 1.4], "Si90": [1.62, 0.89, 0.73], "Zr95": [9.19, 7.02, 10.16], "Zr97": [1.79, 4.35, 0.76], "Zr102": [10.37, 5.45, 2.17], "N109": [1.07, 4.93, 2.88]}}, {"charge": "0", "unpaired_electrons": 1, "carriers": "on or beside the defect", "lowest_of_the_charges_tried_at_fermi_levels": "above 2.02 eV and below 3.25 eV", "formation_energy_in_hse06_ev": 3.38, "formation_energy_in_r2scan_ev": 3.24, "bonds_of_the_added_N": "O at 1.29, Zr at 2.12, Zr at 2.13 Å", "new_bonds_between_anions": ["O71–N109 at 1.29 Å"], "atoms_with_most_spin": [{"atom": "N109", "spin": 0.57}, {"atom": "O71", "spin": 0.35, "from_the_added_atom_angstrom": 1.3, "bonds": "N at 1.29, Zr at 2.09 Å"}], "unpaired_electrons_tried_in_either_method": [1, 3], "starts": {"HSE06": 1, "r²SCAN": 34}, "largest_force_ev_per_angstrom": 0.012, "relaxed_positions_of_atoms_that_moved_over_0.15_angstrom": {"O2": [3.63, 3.95, 1.07], "O14": [10.4, 5.1, 9.88], "O19": [10.83, 4.15, 0.48], "O26": [8.98, 4.19, 5.57], "O28": [5.08, 3.06, 3.05], "O29": [2.37, 6.62, 0.92], "O31": [8.32, 5.0, 11.04], "O34": [9.12, 3.75, 2.96], "O38": [2.52, 0.41, 2.01], "O55": [9.56, 6.54, 0.9], "O56": [5.54, 3.8, 9.87], "O59": [1.45, 2.47, 0.78], "O64": [9.57, 2.58, 11.01], "O71": [0.35, 5.64, 3.69], "Si77": [8.42, 4.58, 4.14], "Si78": [9.74, 4.18, 11.08], "Si81": [4.95, 3.12, 1.41], "Si90": [1.67, 0.91, 0.68], "Zr97": [1.73, 4.4, 0.88], "Zr102": [10.3, 5.17, 2.19], "N109": [0.91, 4.94, 2.75]}}, {"charge": "−1", "unpaired_electrons": 0, "carriers": "on or beside the defect", "lowest_of_the_charges_tried_at_fermi_levels": "above 3.25 eV and below 3.89 eV", "formation_energy_in_hse06_ev": 6.64, "formation_energy_in_r2scan_ev": 5.61, "correction_included_in_hse06_ev": 0.09, "bonds_of_the_added_N": "O at 1.49, Si at 1.75, Zr at 2.11 Å", "new_bonds_between_anions": ["O55–N109 at 1.49 Å"], "other_minima": [{"uncorrected_energy_over_this_in_hse06_ev": 0.28, "unpaired_electrons": 0}], "unpaired_electrons_tried_in_either_method": [0, 2], "starts": {"HSE06": 2, "r²SCAN": 32}, "largest_force_ev_per_angstrom": 0.007, "relaxed_positions_of_atoms_that_moved_over_0.15_angstrom": {"O8": [8.69, 9.09, 1.41], "O14": [10.44, 4.92, 9.95], "O19": [10.17, 3.45, 0.6], "O27": [11.15, 9.04, 13.35], "O55": [10.76, 6.01, 0.15], "O64": [9.33, 2.4, 10.58], "O68": [9.67, 8.86, 11.11], "O71": [0.65, 4.77, 2.51], "Si86": [9.93, 8.21, 0.86], "Zr95": [9.26, 6.87, 10.4], "Zr102": [10.23, 4.83, 1.97], "N109": [-1.94, 6.38, 1.11]}}, {"charge": "−2", "unpaired_electrons": 1, "carriers": "on or beside the defect", "formation_energy_in_hse06_ev": 11.12, "formation_energy_in_r2scan_ev": 9.03, "correction_included_in_hse06_ev": 0.49, "bonds_of_the_added_N": "Si at 1.72, Zr at 2.11, Zr at 2.34 Å", "atoms_with_most_spin": [{"atom": "N109", "spin": 0.69}, {"atom": "O55", "spin": 0.28, "from_the_added_atom_angstrom": 2.2, "bonds": "Zr at 2.05, Zr at 2.17, Zr at 2.44 Å"}], "other_minima": [{"uncorrected_energy_over_this_in_hse06_ev": 0.23, "unpaired_electrons": 1}], "unpaired_electrons_tried_in_either_method": [1], "starts": {"HSE06": 2, "r²SCAN": 34}, "largest_force_ev_per_angstrom": 0.044, "relaxed_positions_of_atoms_that_moved_over_0.15_angstrom": {"O2": [3.56, 3.99, 1.34], "O8": [8.7, 9.15, 1.4], "O11": [10.14, 3.14, 7.64], "O14": [10.45, 4.79, 9.87], "O19": [10.15, 3.31, 0.55], "O26": [8.97, 4.31, 5.64], "O34": [8.99, 3.76, 3.05], "O36": [6.21, 10.17, 1.6], "O55": [11.09, 5.73, 0.02], "O61": [6.09, 4.0, 0.77], "O62": [4.9, 1.61, 1.04], "O64": [9.29, 2.32, 10.5], "O69": [8.89, 6.23, 3.88], "O70": [1.68, 5.59, 10.73], "O71": [0.6, 4.7, 2.54], "Si77": [8.45, 4.7, 4.18], "Si78": [9.52, 3.88, 10.87], "Si81": [4.91, 3.16, 1.49], "Zr95": [9.41, 6.78, 10.55], "Zr97": [1.7, 4.55, 0.89], "Zr102": [10.22, 4.82, 1.79], "N109": [-2.23, 6.39, 1.2]}}, {"charge": "−3", "unpaired_electrons": 0, "lowest_of_the_charges_tried_at_fermi_levels": "above 3.89 eV", "formation_energy_in_hse06_ev": 14.42, "formation_energy_in_r2scan_ev": 11.64, "correction_included_in_hse06_ev": 1.0, "bonds_of_the_added_N": "Si at 1.80, Zr at 2.02, Zr at 2.13 Å", "other_minima": [{"uncorrected_energy_over_this_in_hse06_ev": 0.39, "unpaired_electrons": 0}], "unpaired_electrons_tried_in_either_method": [0], "starts": {"HSE06": 2, "r²SCAN": 18}, "largest_force_ev_per_angstrom": 0.013, "relaxed_positions_of_atoms_that_moved_over_0.15_angstrom": {"O3": [10.15, 10.31, 3.93], "O8": [8.84, 9.06, 1.42], "O9": [8.29, 10.97, 5.6], "O11": [10.09, 3.17, 7.66], "O14": [10.37, 5.08, 9.89], "O15": [11.43, 8.81, 5.54], "O17": [3.99, 8.99, 10.37], "O18": [7.41, 11.41, 8.0], "O19": [10.91, 4.28, 0.52], "O24": [1.48, 8.88, 10.59], "O26": [9.04, 4.15, 5.47], "O27": [11.31, 9.63, 12.18], "O29": [2.29, 6.65, 0.87], "O31": [8.31, 4.99, 11.12], "O32": [4.61, 6.49, 10.67], "O34": [9.28, 3.98, 2.82], "O37": [0.04, 2.09, 9.83], "O38": [2.41, 0.43, 2.07], "O39": [9.17, 9.55, 8.52], "O40": [11.57, 9.76, 7.93], "O44": [0.95, 11.19, 9.9], "O50": [11.34, 6.46, 7.01], "O55": [9.72, 6.56, 0.56], "O56": [5.61, 3.73, 9.82], "O58": [9.99, 11.67, 10.53], "O59": [1.48, 2.48, 0.73], "O60": [7.47, 3.58, 7.5], "O61": [6.14, 3.86, 0.77], "O62": [4.91, 1.47, 1.06], "O64": [9.58, 2.65, 11.11], "O68": [9.38, 8.9, 11.02], "O71": [0.9, 4.9, 2.69], "Si77": [8.54, 4.65, 4.04], "Si78": [9.78, 4.25, 11.18], "Si81": [4.92, 3.03, 1.46], "Si84": [8.81, 3.18, 6.73], "Si85": [0.15, 9.91, 4.8], "Si86": [10.18, 8.22, 0.83], "Zr92": [10.96, 9.84, 10.03], "Zr93": [1.5, 8.21, 2.07], "Zr94": [1.36, 11.1, 7.82], "Zr97": [1.71, 4.41, 0.95], "Zr101": [10.46, 8.15, 7.19], "Zr102": [10.55, 5.58, 2.19], "Zr105": [2.64, 7.3, 10.87], "N109": [-0.35, 7.5, 2.46]}}]}